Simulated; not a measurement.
{"property": "adsorption energy beyond DFT", "adsorbate": "CO", "adsorbate_name": "carbon monoxide", "adsorbate_formula": "CO", "surface": "θ-TaN(0001), with a full layer of NH in the places of the next N", "series": ["Adsorption of light diatomic gases on θ-TaN(0001), with a full layer of NH in the places of the next N, changing the molecule", "Adsorption of CO on NHx-ended nitrides, changing the nitride"], "definition": "The energy of the slab with one adsorbate, less those of the relaxed clean slab and the free adsorbate, so that a negative one means binding. It has no zero-point, thermal or spin–orbit term.", "slab": "The slab was cut from the bulk crystal, with 7 atomic layers, and Ta outermost on both sides. The lowest 3 are held at the bulk's places. Its cell has 48 Ta, 48 N and 12 H, and one adsorbate on one side, which is 1.12 per nm².", "structures": "A value beyond DFT is from single points on r²SCAN+rVV10's lattice and structures, and not at its own minimum. The structure with the adsorbate is the lowest found in which it stays whole, from poses that learned potentials proposed. Its C is bonded to 1 N of the surface. Within the slab 1 N–H bond opened and 1 N–H bond formed.", "methods": {"RPA": "Exact exchange and the RPA's correlation on PBEsol's orbitals, with PAW, cutoffs of 570 eV for the orbitals and 200 eV for the response, and the DFT code's own corrections for that cutoff and for the mesh. It takes the whole slab, without spin, in a cell 26 Å high, with a shifted 2×2 mesh, and the free adsorbate in a box. The slab has Fermi–Dirac smearing of 0.1 eV.", "the functionals": "Plane-wave PAW DFT, with a dipole correction and Gaussian smearing of 0.2 eV, extrapolated to none. r²SCAN+rVV10 relaxed the slabs at a cutoff of 570 eV with a shifted 2×2 mesh, and their energies are single points with a shifted 3×3 mesh. rev-vdW-DF2, vdW-DF2 and RPBE each relaxed the lowest structure and its references again, with no search of its own (so a looser form may be lower in it) and with the slab scaled to its own lattice, at 510 eV (570 for vdW-DF2). The free adsorbate is in a box, at Γ with 0.01 eV of smearing. The DFT code's cutoffs are the middle of a smooth edge, and its single points have its search for lower electronic states. The slab's runs have no spin."}, "known_errors": {"beyond DFT": "This sort of face and adsorbate is unchecked against measurements. In tests of convergence alone, a finer mesh or a higher response cutoff moved the RPA by 0.01 eV (1%) on average.", "the functionals": "This sort of face wasn't checked against measurements. On others r²SCAN+rVV10 mostly bound small adsorbates too strongly, with mean errors of 23% for atoms, radicals and CO on bare metals, 31% for other molecules there and 41% on bare conducting compounds. Against the RPA on its own structures, on Cu, Ru, Mo and TiN, r²SCAN+rVV10 bound molecules more strongly by 0.42 eV on average (44%, in 38 cases), and atoms and radicals by 0.45 eV (12%, in 17). rev-vdW-DF2 did so by 21% and 13%. In 70 random cases, two searches that were at least as thorough as this one differed by over 0.05 eV in five (by up to 1.2 eV, or about 50%), and in a sixth only one of them found a minimum with the molecule whole. So a lower structure is missed in a few per cent or more. In 25 cases, 1.3 to 2 times the area moved the energy by 0.02 eV on average (1%), and 0.19 at most. On ten metallic faces two more held layers moved CO's and O's energies by 0.06 eV on average (2%), and by 0.13 at most."}, "notes": ["θ-TaN has the structure of WC, and isn't the usual hexagonal phase, ε. Barrier films are mostly cubic or amorphous. The full, ordered layer is an idealised ending."], "adsorption_energy_eV": {"RPA": -0.27, "r²SCAN+rVV10": -0.97, "rev-vdW-DF2": -0.69, "vdW-DF2": -0.17, "RPBE": -0.19}, "agreement": "All the methods agree on the sign.", "structure": {"about": "In Å, from the slab's nearest atom, with z along the outward normal.", "cell_ang": [[10.15, 0.0, 0.0], [-5.075, 8.79, 0.0], [0.0, 0.0, 28.0]], "adsorbate": ["C 0.30 -0.23 1.16", "O 0.57 -0.46 2.27"], "nearest_atoms_of_the_slab": ["N 0.00 0.00 0.00", "H 2.60 -1.50 0.85", "H -0.01 -2.99 0.85", "H 2.59 1.46 0.85", "N 2.55 -1.49 -0.16", "Ta 1.73 -0.02 -1.41", "N 0.00 -2.95 -0.16", "Ta -0.86 -1.50 -1.40", "H -2.61 0.67 0.67", "N 2.55 1.44 -0.16", "H -2.57 -1.60 0.86", "H 0.04 2.94 0.85", "Ta -0.83 1.46 -1.40", "N -2.54 -1.48 -0.15", "N -2.43 1.47 0.06", "N 0.02 2.92 -0.16", "H -2.49 2.28 0.67"]}, "run_times": ["the RPA on PBEsol's orbitals, in the DFT code, 2 runs (108 to 110 atoms): 184 to 191 s each on one H200.", "the RPA on PBEsol's orbitals, for the free adsorbate, in the DFT code (2 atoms): 14 s on one H200."]}